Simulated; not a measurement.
{"formula": "YAlS3", "space_group": "Ama2", "property": "band gap", "method": {"name": "HSE06, without phonons or spin–orbit coupling, but for the values that name the coupling", "program": "dft", "known_error": "In our tests on 150 semiconductors to which it gave 1 to 4 eV, HSE06 missed the measured gap by 0.3 eV on average, and was up to about 1 eV too narrow in ionic ones."}, "structure": {"cell": {"a": 3.864, "b": 20.73, "c": 6.327}, "sites": [["Y", "4b", 0.25, 0.17, 0], ["Al", "4b", 0.25, 0.3828, 0.0651], ["S", "4b", 0.25, 0.0735, 0.7008], ["S", "4b", 0.25, 0.2833, 0.2273], ["S", "4b", 0.25, 0.3883, 0.7163]], "relaxed_in": "r²SCAN+rVV10", "starting_structure": "a calculated one from the Alexandria database"}, "values": {"band_gap_eV": 3.28, "gap_type": "direct", "valence_top_at": "Γ", "conduction_bottom_at": "Γ", "least_direct_gap_eV": 3.28, "band_gap_with_spin_orbit_eV": 3.27}, "ground_state": {"method": "r²SCAN+rVV10", "program": "dft", "energy_above_hull_meV_per_atom": 65, "band_gap_eV": 2.68, "magnetic_order": "none"}, "notes_on_the_results": {"notes": ["The gap with spin–orbit coupling is HSE06's, less the 0.01 eV that the coupling takes from the gap in r²SCAN on this structure."]}, "run_times": {"this_property": ["HSE06 single point with band energies (10 atoms, 36 k-points, bands at 3 k-points): 26 s on 16 vCPUs (Intel Xeon).", "r²SCAN single point, 2 runs (10 atoms): 12 s (36 k-points) and 19 s (144 k-points) on 4 vCPUs.", "r²SCAN single point with band energies, 3 runs (10 atoms, 36 k-points): from 10 s (bands at 7 k-points) to 24 s (bands at 61 k-points) on 4 vCPUs, summing to 46 s.", "r²SCAN+SOC single point with band energies (10 atoms, 36 k-points, with a search for the band edges over many further k-points): 23 s on 16 vCPUs (AMD EPYC).", "Together these used 18 vCPU-minutes.", "Of these, the runs added for a study of the band edges with spin–orbit coupling (methods run: r²SCAN, r²SCAN+SOC) used 11 vCPU-minutes.", "A calculation may also rest on runs that weren't added for it."]}}